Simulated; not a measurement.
{"formula": "Na2LiAgSe2", "space_group": "Ibam", "property": "refractive index and optical absorption", "method": {"name": "r²SCAN by independent particles, moved to HSE06's gap, without excitons, local fields, phonons or spin–orbit coupling", "program": "dft", "known_error": "In our tests on 54 crystals with direct gaps over 1.2 eV, it missed the refractive index measured below the gap by 3% on average, while Abbe numbers were about a quarter too high, and absorption near the edge was often only half the measured."}, "notes": ["The onsets share the error of HSE06's gap. In our tests on 80 compounds of Cu or Ag, HSE06 missed the measured gap by 0.35 eV on average, and was usually too narrow.", "The remaining notes are on the crystal's structure and ground state.", "r²SCAN puts Cu's and Ag's filled d levels too high, so such a compound's gap is typically 0.6 to 1.1 eV too narrow, and can close."], "caution": "Some of these results are doubtful; see the notes after them.", "values": {"refractive_index_at_long_wavelengths": 2.29, "electronic_permittivity": 5.25, "refractive_index_at_589_nm": 2.53, "refractive_index_at_589_nm_by_polarisation": {"along a": 2.58, "along b": 2.48, "along c": 2.54}, "birefringence_at_long_wavelengths": 0.015, "birefringence_at_589_nm": 0.101, "abbe_number": null, "onset_of_direct_absorption_at_1_per_μm_eV": 1.98, "onset_above_band_gap_eV": 0.13, "onset_of_direct_absorption_at_10_per_μm_eV": 3.19, "direct_absorption_at_589_nm_per_μm": 1.4, "efficiency_of_an_ideal_solar_cell_0.5_μm_thick_by_direct_absorption_percent": 21.6}, "structure": {"cell": {"a": 5.99, "b": 14.08, "c": 5.941}, "sites": [["Na", "8j", 0.2333, 0.3265, 0], ["Li", "4a", 0, 0, 0.25], ["Ag", "4b", 0.5, 0, 0.25], ["Se", "8j", 0.2289, 0.1179, 0]], "relaxed_in": "r²SCAN", "starting_structure": "a calculated one from the Alexandria database"}, "ground_state": {"method": "r²SCAN", "program": "dft", "energy_above_hull_meV_per_atom": 0, "magnetic_order": "none"}, "notes_on_the_results": {"notes": ["Every transition is moved up by 0.38 eV, which makes the least direct gap 1.85 eV, as in HSE06. That is also its band gap.", "The transition across r²SCAN's least direct gap, at Γ, is allowed: its Kane energy 2|p|²/m is 2.02 eV, as a mean over polarisations (0.00 along a, 0.00 along b and 6.1 along c).", "Some polarisation reaches 1 per μm at 1.87 eV, and at 2.41 eV all of them do, a spread of 0.54 eV. By axis, it is first reached at 2.16 eV along a, 2.41 eV along b and 1.87 eV along c.", "Up to 9 eV, the mean ε₂, smoothed by 0.1 eV, has peaks of 7.5 at 5.9 eV and 7.8 at 7.5 eV.", "Light of 589 nm lies above the direct gap, so the index there is the real part of a complex one, which we haven't tested and which can change fast with the wavelength. The mean index rises by 0.0941 from 656 to 486 nm, for an Abbe number of 16.3, which doesn't count, since the crystal absorbs at or near those wavelengths.", "Sunlight (AM1.5G) offers 18.2 mA/cm² above the band gap of 1.85 eV, of which a film 500 nm thick on a mirror, with no reflection at its front, absorbs 15.2. With only the radiative loss of a perfect absorber with that gap, a film's efficiency would be 21.6%."]}, "run_times": {"this_property": ["HSE06 single point with band energies (12 atoms, 64 k-points, bands at 2 k-points): 29 s on 16 vCPUs (AMD EPYC).", "r²SCAN single point with independent-particle optics (12 atoms, 64 k-points, 120 bands, k·p interpolation between the k-points): 56 s on 4 vCPUs (AMD EPYC).", "r²SCAN single point with independent-particle optics (12 atoms, 64 k-points, 1 k-point for the optics, 18 empty bands): 15 s on 4 vCPUs (AMD EPYC).", "Together these used 12 vCPU-minutes."]}}